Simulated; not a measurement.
{"formula": "Ca2AuBi", "space_group": "Fm-3m", "property": "infrared spectrum", "method": {"name": "r²SCAN+rVV10, from the harmonic vibrations at Γ and the Born charges, with the response to a field in r²SCAN", "program": "dft", "known_error": "In our tests of r²SCAN on 200 measured infrared and Raman lines of 41 crystals, half of the frequencies were within 1.6% and nine in ten within 7%, soft ones worst, but no intensity was compared with a measurement."}, "notes": ["By symmetry, the optical modes are T2g, seen in Raman spectra alone; and 2T1u, seen in infrared spectra alone.", "Only a few kinds of bond are examined in naming a mode's motion, so it may also stretch others.", "The lines are at their harmonic, transverse frequencies. Stability away from Γ wasn't calculated. Intensities are areas, averaged over directions and for a mole of the formula as it's written. A relative one has the largest as 100, and is null where symmetry forbids the line. Only the main shares of the kinetic energy are given.", "The remaining notes are on the crystal's structure and ground state.", "The ground state's two gaps alone don't show whether spin–orbit coupling has inverted the bands.", "Without spin–orbit coupling, the gap in r²SCAN+rVV10 of a compound of Pb, Bi or Po can be far wider than the real one, as it is in PbTe and Bi₂Te₃.", "With spin–orbit coupling a gap in r²SCAN+rVV10 is usually too narrow, unless the bands are inverted, so it needn't be nearer the real one than the gap without."], "caution": "Some of these results are doubtful; see the notes after them.", "values": {"infrared_active_lines": 2, "strongest_line_cm-1": null}, "structure": {"cell": {"a": 7.528}, "sites": [["Ca", "8c", 0.25, 0.25, 0.25], ["Au", "4a", 0, 0, 0], ["Bi", "4b", 0.5, 0.5, 0.5]], "relaxed_in": "r²SCAN+rVV10", "starting_structure": "a calculated one from the Open Quantum Materials Database"}, "ground_state": {"method": "r²SCAN+rVV10", "program": "dft", "energy_above_hull_meV_per_atom": 41, "magnetic_order": "none"}, "notes_on_the_results": {"notes": ["In r²SCAN+rVV10 the least direct gap is only 0.20 eV, under our limit of 0.3 eV, below which the response to a field may not be converged. So the spectrum's numbers are only as calculated, and none but the number of lines counts as a value.", "The Born charges, as means over directions and each element's atoms, are 2.97 for Ca, −0.70 for Au and −5.24 for Bi. A flat surface's strongest phonon polariton, at which the permittivity is −1, lies at 159 cm⁻¹.", "Spin–orbit coupling more than halves the gap in r²SCAN+rVV10, so these values, which leave it out, may be far off.", "The remaining notes are on the crystal's structure and ground state.", "Another structure of this formula, one from our own calculations in space group P2_1/m, lies 31 meV per atom below the crystal."]}, "run_times": {"this_property": ["r²SCAN+rVV10 finite-difference Γ-point phonons with their ground state (4 atoms, 7×7×7 k-mesh): 13 s on 16 vCPUs (AMD EPYC).", "r²SCAN DFPT permittivity and Born charges with their ground state (4 atoms, 7×7×7 k-mesh, 11×11×11 k-mesh for the density and further k-points of its own for the field's response): 2.0 min on 4 vCPUs (AMD EPYC).", "Together these used 11 vCPU-minutes."]}}